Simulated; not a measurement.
{"formula": "YPO4", "space_group": "I4_1/amd", "property": "relaxed structure and ground state", "method": {"name": "optB86b-vdW", "program": "VASP 6.6.1", "in_general": "The crystal is relaxed with density functional theory in VASP, a plane-wave PAW code, using optB86b-vdW, a nonlocal van der Waals functional, with spin. DFT starts from a learned potential's guess (PET-MAD or PET-OMat) where that lies near the starting structure, and from the starting structure too where the guess goes far. A few collinear magnetic orders are tried wherever a moment survives, and the relaxation keeps the starting symmetry unless such an order lowers it. All this is at 0 K, for perfectly ordered crystals, without zero-point energy, spin–orbit coupling or a Hubbard U. VASP gives the energies, forces and stresses, and our own optimiser moves the atoms and the cell, with the stress corrected for the finite cutoff."}, "values": {"volume_Å3_per_atom": 12.01, "density_g_per_cm3": 4.24, "formation_energy_eV_per_atom": -3.194, "band_gap_eV": 5.97, "least_direct_gap_eV": 6.08, "magnetic_order": "none"}, "structure": {"origin_choice": 2, "cell": {"a": 6.907, "c": 6.042}, "sites": [["Y", "4a", 0, 0.75, 0.125], ["P", "4b", 0, 0.25, 0.375], ["O", "16h", 0, 0.0745, 0.2146]], "relaxed_in": "optB86b-vdW", "starting_structure": "a measured one from the Crystallography Open Database", "before_relaxation": {"space_group": "I4_1/amd", "origin_choice": 2, "cell": {"a": 6.882, "c": 6.018}, "sites": [["Y", "4a", 0, 0.75, 0.125], ["P", "4b", 0, 0.25, 0.375], ["O", "16h", 0, 0.0749, 0.2147]]}}, "measured": ["Measured at an unlisted temperature: a = 6.882 Å and c = 6.018 Å (Milligan et al., Inorganica Chimica Acta 60, 39, 1982; COD 1530427). The relaxed volume is 1.1% larger. In the measured cell, the relaxed fractional coordinates put every atom within 0.01 Å of its measured place."], "notes_on_the_results": {"notes": ["Relaxed YPO₄: space group I4_1/amd, 12 atoms in the primitive cell, 12.01 Å³ per atom, 4.24 g/cm³", "Neighbours: Y has 8 O (4 at 2.31 and 4 at 2.38 Å) [distorted YO₈ triangular dodecahedron]. P has 4 O at 1.55 Å. O has 1 P at 1.55 Å and 2 Y at 2.31 and 2.38 Å. The shortest Y–Y distance is 3.77 Å.", "Formation energy: −3.194 eV per atom, from hcp Y (space group P6_3/mmc), black P (space group Cmce; measured enthalpies usually start from red P or else from white P, which lies higher) and O₂ molecules.", "Magnetism: no moments survive from a start with parallel spins.", "Band gap (optB86b-vdW): 5.97 eV, indirect, from Γ to a point near k = (0.36, 0.36, 0). The least direct gap is 6.08 eV, at Γ. Here k is in the reciprocal axes of the conventional cell."]}, "run_times": {"this_calculation": ["VASP, optB86b-vdW single point, 2 runs (12 atoms): 42 s (32 k-points, spin-polarised, light settings) and 52 s (144 k-points) on 16 vCPUs.", "The learned potential PET-OMat, finite-difference Hessian to precondition DFT's relaxation (12 atoms): 11 s on 4 vCPUs (AMD EPYC).", "VASP, optB86b-vdW relaxation (12 atoms, 32 k-points, 3 steps): 65 s on 16 vCPUs (Intel Xeon).", "VASP, optB86b-vdW single point with band energies (12 atoms, 4×4×4 k-mesh, bands at 98 k-points): 83 s on 16 vCPUs (Intel Xeon).", "Together these used 65 vCPU-minutes."]}}